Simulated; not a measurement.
{"formula": "Cs2LaNdSe4", "space_group": "P2/m", "property": "band gap", "method": {"name": "HSE06, without phonons or spin–orbit coupling", "program": "our DFT code", "known_error": "In our tests on six semiconductors with 4f electrons in the core, HSE06's gap was narrower than the measured one, mostly an edge of absorption, by 0.35 eV on average and by up to 0.6."}, "notes": ["Real 4f levels can lie within the gap, and absorb light below it.", "Coordinates of k are in the reciprocal axes of the conventional cell.", "The remaining notes are on the crystal's structure and ground state.", "Nd is calculated as trivalent, with its 4f electrons held in the core, so their moment and levels are left out. Its PAW file is pslibrary's, regenerated with an added f projector that was set by agreement with VASP."], "structure": {"cell": {"a": 7.625, "b": 4.402, "c": 8.711, "beta": 106.95}, "sites": [["Cs", "1a", 0, 0, 0], ["Cs", "1e", 0.5, 0.5, 0], ["La", "1f", 0, 0.5, 0.5], ["Nd", "1g", 0.5, 0, 0.5], ["Se", "2m", 0.235, 0, 0.6932], ["Se", "2n", 0.2729, 0.5, 0.3077]], "relaxed_in": "r²SCAN+rVV10", "starting_structure": "a calculated one from the Alexandria database"}, "values": {"band_gap_eV": 2.72, "gap_type": "indirect, but nearly direct", "valence_top_at": "Γ", "conduction_bottom_at": "zone-boundary point k = (0.5, 0.5, −0.5)", "least_direct_gap_eV": 2.73, "least_direct_gap_at": "Γ"}, "ground_state": {"method": "r²SCAN+rVV10", "program": "our DFT code", "energy_above_hull_meV_per_atom": 2, "band_gap_eV": 2.26, "magnetic_order_without_4f_moments": "none"}, "run_times": {"this_property": ["Our DFT code, HSE06 single point with band energies (8 atoms, 45 k-points, bands at 6 k-points): 2.5 min on 16 vCPUs (Intel Xeon)."]}}